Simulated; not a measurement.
{"formula": "CoInSb", "space_group": "F-43m", "property": "magnetic ground state among collinear orders", "method": {"name": "r²SCAN", "program": "dft", "known_error": "On metals of V to Ni other than oxides and halides in our tests, it told rightly whether a magnet has a net moment or is an antiferromagnet in 82 of 96, made strong magnets' net moments 14% too large on average, and gave moments to 13 of 22 that have no magnetic order. Its competing phases and elements may have used any of our builds. Put on one zero, their energies agreed within 0.13 meV per atom in nine of ten, but about one magnetic run in fifty ended in another state."}, "notes": ["The moments are spins alone, and a site's is that within a sphere whose radius is about 0.4 of its atom's shortest bond.", "The values with spin–orbit coupling rest on a further run, with no atom moved and the spins started along c. All the others leave it out.", "r²SCAN puts the magnetic metals Cr, Fe and Co too low in energy beside many of their compounds, so one that has been made can seem unstable, most of all where that element is among its competing phases.", "Plain r²SCAN's moments in the antiferromagnetic metals that we tested were about right where the measured ones are large, but 1 to 2 μB too high where those are about 2 μB or less. Plain r²SCAN also gives moments, small or large, to many metals that have no magnetic order."], "caution": "Some of these results are doubtful; see the notes after them.", "structure": {"cell": {"a": 6.166}, "sites": [["Co", "4a", 0, 0, 0], ["In", "4c", 0.25, 0.25, 0.25], ["Sb", "4d", 0.75, 0.75, 0.75]], "relaxed_in": "r²SCAN", "starting_structure": "a calculated one from the Alexandria database"}, "values": {"magnetic_order": "antiferromagnetic", "kind_of_order_is_decided_in_this_method": true, "net_moment_μB_per_formula_unit": 0.0, "site_moments_μB": {"Co": [0.68, -0.68]}, "with_spin_orbit": {"sizes_of_spin_moments_μB": {"Co": 0.68}}, "without_it_on_the_same_k_points": {"sizes_of_spin_moments_μB": {"Co": 0.68}}, "list_of_orders": [{"order": "the ground state's order (spins opposed in 2/3 of the Co–Co pairs at 4.35 Å)", "energy_meV_per_magnetic_atom": -2.7}, {"order": "no moments", "energy_meV_per_magnetic_atom": 0}]}, "ground_state": {"method": "r²SCAN", "program": "dft", "energy_above_hull_meV_per_atom": 196}, "notes_on_the_results": {"notes": ["By their coarse meshes of k-points, the list's energies can be several meV off.", "Spins are opposed in 2/3 of the Co–Co pairs at 4.36 Å and in none at 6.17 Å. The spins form alternating (100) layers, 3.1 Å apart. Only some starts reach its moments, and DFT often gives such a metal moments that the real one lacks, so this one's may not be real.", "This is the lowest state found from six collinear starts. The list's distances and energies, per Co, are from rougher runs with fewer k-points, on the structure relaxed from parallel spins. With the two compared states relaxed and with the full k-points, this state lies 6.3 meV per Co below the state without moments."]}}